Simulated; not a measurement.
{"formula": "Bi(AsF6)F2", "space_group": "P2_1/m", "property": "refractive index and optical absorption", "method": {"name": "r²SCAN+rVV10 by independent particles, moved to HSE06's gap, without excitons, local fields, phonons or spin–orbit coupling", "program": "dft", "known_error": "In our tests on 54 crystals with direct gaps over 1.2 eV, it missed the refractive index measured below the gap by 3% on average, while Abbe numbers were about a quarter too high, and absorption near the edge was often only half the measured."}, "notes": ["Local fields would lower the index and the absorption most for light polarised perpendicular to its chains. If p, d or f levels of Bi form a band edge, spin–orbit coupling mixes them, which can brighten a weak or forbidden transition, though not one that parity forbids, and can shrink the spread between polarisations.", "The onsets share the error of HSE06's gap. In our tests on 56 compounds of Tl, Pb or Bi, HSE06 without spin–orbit coupling missed the measured gap by 0.5 eV on average, and was usually too wide.", "Coordinates of k are in the reciprocal axes of the conventional cell.", "The remaining notes are on the crystal's structure and ground state.", "Without spin–orbit coupling, the gap in r²SCAN+rVV10 of a compound of Pb, Bi or Po can be far wider than the real one, as it is in PbTe and Bi₂Te₃.", "With spin–orbit coupling a gap in r²SCAN+rVV10 is usually too narrow, so it needn't be nearer the real one than the gap without."], "caution": "Some of these results are doubtful; see the notes after them.", "values": {"refractive_index_at_long_wavelengths": 1.59, "electronic_permittivity": 2.52, "refractive_index_at_589_nm": 1.6, "refractive_index_at_589_nm_by_polarisation": {"at 20° from c": 1.59, "at 39° from a": 1.6, "along b": 1.62}, "birefringence_at_long_wavelengths": 0.026, "birefringence_at_589_nm": 0.027, "abbe_number": 53, "onset_of_direct_absorption_at_1_per_μm_eV": 6.41, "onset_above_band_gap_eV": 0.27, "onset_of_direct_absorption_at_10_per_μm_eV": 7.11, "direct_absorption_at_589_nm_per_μm": 0, "efficiency_of_an_ideal_solar_cell_0.5_μm_thick_by_direct_absorption_percent": 0.0}, "structure": {"cell": {"a": 6.551, "b": 6.007, "c": 7.313, "beta": 109.21}, "sites": [["Bi", "2e", 0.0886, 0.25, 0.4008], ["As", "2e", 0.6837, 0.25, 0.8147], ["F", "2e", 0.4809, 0.25, 0.91], ["F", "2e", 0.5051, 0.25, 0.575], ["F", "2e", 0.8786, 0.25, 0.048], ["F", "2e", 0.9002, 0.25, 0.7224], ["F", "4f", 0.1824, 0.5163, 0.626], ["F", "4f", 0.3067, 0.0383, 0.1907]], "relaxed_in": "r²SCAN+rVV10", "starting_structure": "a guess, made by putting other elements into another crystal's structure, and relaxing or resizing it with learned potentials"}, "ground_state": {"method": "r²SCAN+rVV10", "program": "dft", "energy_above_hull_meV_per_atom": 0, "magnetic_order": "none"}, "notes_on_the_results": {"notes": ["Every transition is moved up by 1.00 eV, which makes the least direct gap 6.28 eV, as in HSE06. The band gap in HSE06 is 6.15 eV, and without phonons nothing is absorbed between the two.", "The transition across r²SCAN+rVV10's least direct gap, at the zone-boundary point k = (0, 0, 0.5), is forbidden or nearly so: its Kane energy 2|p|²/m is under 0.01 eV. The first transition at that point whose mean Kane energy is 1 eV or more lies 0.84 eV higher.", "Some polarisation reaches 1 per μm at 6.33 eV, and at 6.74 eV all of them do, a spread of 0.41 eV. The first polarisation lies at 16° from c and the last nearly perpendicular to the bc plane, 79° apart.", "Up to 13 eV, the mean ε₂, smoothed, has peaks of 2.0 at 7.5 eV, 3.4 at 8.1 eV and 1.4 at 12.4 eV.", "Spin–orbit coupling, which is left out, narrows the least direct gap by 0.49 eV, and may move the onsets by as much."]}, "run_times": {"this_property": ["HSE06 single point with band energies (20 atoms, 3×3×3 k-mesh, bands at 7 k-points): 30 s on 16 vCPUs (AMD EPYC).", "r²SCAN+rVV10 single point with independent-particle optics, 2 runs (20 atoms, 60 k-points): 51 s (1 k-point for the optics, 38 empty bands) and 10 min (59 empty bands) on 4 vCPUs (AMD EPYC).", "Together these used 51 vCPU-minutes."]}}